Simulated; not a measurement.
{"material": "amorphous Ba₀.₅Si₀.₅O₀.₉₁N₀.₃₉ on GaN", "family": "amorphous insulators on GaN and silicon carbide", "design": {"channel": "GaN", "host": "Si", "guest": "Ba", "share": 0.5, "nitrogen": 0.3}, "what": "one periodic stack of amorphous Ba₀.₅Si₀.₅O₀.₉₁N₀.₃₉ and GaN(0001), with two interfaces", "formula": "Ba25Ga120H18N142O51Si25", "method": "Quenched from the melt with the learned potential PET-MAD, and partly relaxed in r²SCAN with the channel's inner planes held. The barriers use this stack's line-up, HSE06 edges for the channel, and dielectric-dependent PBE0 edges for the vibrating glass. The channel is two mirrored halves, whose backs are capped with hydrogen and face each other across a gap.", "check_against_measurements": {"summary": "Barriers for holes were compared with 18 photoemission values from three groups, mostly of simple oxides on GaN. A change of insulator within one group's values was 0.63 eV off, against 1.03 eV for predicting no change, but among the metal oxides alone it was hardly better than predicting no change. Barriers for electrons failed the same check (1.6 eV off, no better than no change), and oxynitrides, the interface's own dipole and the other properties are unchecked.", "properties": {"barrier for holes": {"bar": "missed, with an error in a change of 0.63 eV, where 0.5 was allowed and predicting no change gives 1.03", "least_change_taken_as_resolved": "0.65 eV"}}, "failed": {"barrier for electrons": "an error in a change of 1.63 eV, against a bar of 0.50 and 1.60 for predicting no change"}}, "known_limit": "Against 12 measured cases on GaN and SiC, ten of this method's conduction edges were within about 0.8 eV, as often high as low. MgO's was about 3 eV too low, and that of an oxide of Al and Ti 1.5 eV too high. So a change in the barrier for electrons between insulators was no better than predicting none.", "caveats": ["By our own rule, a cell is partly crystallised if its cations' strongest Bragg peak is over half a perfect crystal's. Glassy ones have 0.15 to 0.4 of it, and some lie between.", "The hybrid's gaps of these glasses can miss those of real films by about 2 eV either way. Silica's is 9.9 eV against a measured 8.9 (Afanas'ev and Stesmans, 2000), and MgO's barriers on GaN are 2.3 eV for holes and 0.1 for electrons, against a measured 1.2 and 2.8 (Supardan and colleagues, 2019)."], "against_photoemission": "This very pair wasn't compared. In the check's SiO₂ on GaN, the barrier for holes is within 0.1 eV of the median of 2 series of measurements (whose values span 1.2 eV). Nitrogen moves the valence edge, and this design may miss by another amount.", "quench_ps": 13.8, "partly_crystallised": false, "strongest_bragg_peak_of_the_cations": 0.169, "barriers_ev": {"electrons": 1.829, "holes": -0.244}, "r2scan_gap_at_one_k_point_ev": 0.089, "largest_force_left_ev_angstrom": 0.416, "structure_from_learned_potential": {"lattice_angstrom": [[9.567, 5.524, 0.0], [-9.567, 5.524, 0.0], [0.0, 0.0, 51.019]], "sites_fractional": [["Ga", 0.0085, 0.5086, 0.55], ["Ga", 0.1658, 0.8319, 0.5495], ["Ga", 0.0015, 0.0016, 0.5513], ["Ga", 0.1653, 0.3349, 0.5506], ["Ga", 0.3334, 0.6699, 0.5508], ["Ga", 0.325, 0.1603, 0.5502], ["Ga", 0.4945, 0.4889, 0.5515], ["Ga", 0.6744, 0.8392, 0.5499], ["Ga", 0.4967, 0.9971, 0.54], ["Ga", 0.6557, 0.325, 0.5477], ["Ga", 0.8337, 0.668, 0.543], ["Ga", 0.8438, 0.1792, 0.5487], ["N", 0.1706, 0.6708, 0.5363], ["N", 0.3303, 0.999, 0.5362], ["N", 0.164, 0.168, 0.5378], ["N", 0.3354, 0.5024, 0.5397], ["N", 0.5039, 0.8319, 0.5378], ["N", 0.4923, 0.3278, 0.5364], ["N", 0.6619, 0.663, 0.5394], ["N", 0.8381, 0.0071, 0.5379], ["N", 0.6685, 0.1649, 0.537], ["N", 0.8304, 0.4962, 0.5395], ["N", 0.0002, 0.8344, 0.5364], ["N", 0.0055, 0.3423, 0.5362], ["Ga", 0.1673, 0.6672, 0.4985], ["Ga", 0.3301, 0.0003, 0.4974], ["Ga", 0.1661, 0.1672, 0.4992], ["Ga", 0.333, 0.4997, 0.4997], ["Ga", 0.5, 0.8299, 0.4978], ["Ga", 0.4978, 0.3326, 0.4984], ["Ga", 0.6639, 0.6655, 0.4985], ["Ga", 0.8351, 0.0015, 0.499], ["Ga", 0.6696, 0.1684, 0.4973], ["Ga", 0.8341, 0.4984, 0.4982], ["Ga", 0.002, 0.8358, 0.4978], ["Ga", 0.0018, 0.3348, 0.4983], ["N", 0.0, 0.5, 0.4865], ["N", 0.1667, 0.8333, 0.4865], ["N", 0.0, 0.0, 0.4865], ["N", 0.1667, 0.3333, 0.4865], ["N", 0.3333, 0.6667, 0.4865], ["N", 0.3333, 0.1667, 0.4865], ["N", 0.5, 0.5, 0.4865], ["N", 0.6667, 0.8333, 0.4865], ["N", 0.5, 0.0, 0.4865], ["N", 0.6667, 0.3333, 0.4865], ["N", 0.8333, 0.6667, 0.4865], ["N", 0.8333, 0.1667, 0.4865], ["Ga", 0.0, 0.5, 0.4481], ["Ga", 0.1667, 0.8333, 0.4481], ["Ga", 0.0, 0.0, 0.4481], ["Ga", 0.1667, 0.3333, 0.4481], ["Ga", 0.3333, 0.6667, 0.4481], ["Ga", 0.3333, 0.1667, 0.4481], ["Ga", 0.5, 0.5, 0.4481], ["Ga", 0.6667, 0.8333, 0.4481], ["Ga", 0.5, 0.0, 0.4481], ["Ga", 0.6667, 0.3333, 0.4481], ["Ga", 0.8333, 0.6667, 0.4481], ["Ga", 0.8333, 0.1667, 0.4481], ["N", 0.1667, 0.6667, 0.4356], ["N", 0.3333, 1.0, 0.4356], ["N", 0.1667, 0.1667, 0.4356], ["N", 0.3333, 0.5, 0.4356], ["N", 0.5, 0.8333, 0.4356], ["N", 0.5, 0.3333, 0.4356], ["N", 0.6667, 0.6667, 0.4356], ["N", 0.8333, 1.0, 0.4356], ["N", 0.6667, 0.1667, 0.4356], ["N", 0.8333, 0.5, 0.4356], ["N", 0.0, 0.8333, 0.4356], ["N", 1.0, 0.3333, 0.4356], ["Ga", 0.1667, 0.6667, 0.3972], ["Ga", 0.3333, 1.0, 0.3972], ["Ga", 0.1667, 0.1667, 0.3972], ["Ga", 0.3333, 0.5, 0.3972], ["Ga", 0.5, 0.8333, 0.3972], ["Ga", 0.5, 0.3333, 0.3972], ["Ga", 0.6667, 0.6667, 0.3972], ["Ga", 0.8333, 1.0, 0.3972], ["Ga", 0.6667, 0.1667, 0.3972], ["Ga", 0.8333, 0.5, 0.3972], ["Ga", 0.0, 0.8333, 0.3972], ["Ga", 1.0, 0.3333, 0.3972], ["N", 0.0, 0.5, 0.3847], ["N", 0.1667, 0.8333, 0.3847], ["N", 0.0, 0.0, 0.3847], ["N", 0.1667, 0.3333, 0.3847], ["N", 0.3333, 0.6667, 0.3847], ["N", 0.3333, 0.1667, 0.3847], ["N", 0.5, 0.5, 0.3847], ["N", 0.6667, 0.8333, 0.3847], ["N", 0.5, 0.0, 0.3847], ["N", 0.6667, 0.3333, 0.3847], ["N", 0.8333, 0.6667, 0.3847], ["N", 0.8333, 0.1667, 0.3847], ["Ga", 0.0, 0.5, 0.3463], ["Ga", 0.1667, 0.8333, 0.3463], ["Ga", 0.0, 0.0, 0.3463], ["Ga", 0.1667, 0.3333, 0.3463], ["Ga", 0.3333, 0.6667, 0.3463], ["Ga", 0.3333, 0.1667, 0.3463], ["Ga", 0.5, 0.5, 0.3463], ["Ga", 0.6667, 0.8333, 0.3463], ["Ga", 0.5, 0.0, 0.3463], ["Ga", 0.6667, 0.3333, 0.3463], ["Ga", 0.8333, 0.6667, 0.3463], ["Ga", 0.8333, 0.1667, 0.3463], ["N", 0.1667, 0.6667, 0.3338], ["N", 0.3333, 1.0, 0.3338], ["N", 0.1667, 0.1667, 0.3338], ["N", 0.3333, 0.5, 0.3338], ["N", 0.5, 0.8333, 0.3338], ["N", 0.5, 0.3333, 0.3338], ["N", 0.6667, 0.6667, 0.3338], ["N", 0.8333, 1.0, 0.3338], ["N", 0.6667, 0.1667, 0.3338], ["N", 0.8333, 0.5, 0.3338], ["N", 0.0, 0.8333, 0.3338], ["N", 1.0, 0.3333, 0.3338], ["H", 0.3333, 1.0, 0.3138], ["H", 0.1667, 0.1667, 0.3138], ["H", 0.3333, 0.5, 0.3138], ["H", 0.5, 0.8333, 0.3138], ["H", 0.6667, 0.6667, 0.3138], ["H", 0.6667, 0.1667, 0.3138], ["H", 0.8333, 0.5, 0.3138], ["H", 0.0, 0.8333, 0.3138], ["H", 1.0, 0.3333, 0.3138], ["Ga", 0.0032, 0.4954, 0.9982], ["Ga", 0.1622, 0.8261, 0.9998], ["Ga", 0.005, 0.9979, 0.0004], ["Ga", 0.1667, 0.3277, 0.0016], ["Ga", 0.3316, 0.6668, 0.0033], ["Ga", 0.3373, 0.1664, 0.9979], ["Ga", 0.5014, 0.496, 0.0065], ["Ga", 0.6614, 0.8302, 0.9997], ["Ga", 0.5004, 0.0016, 0.0033], ["Ga", 0.6723, 0.3371, 0.9973], ["Ga", 0.8367, 0.6665, 0.9999], ["Ga", 0.8361, 0.1687, 0.0004], ["N", 0.1647, 0.6617, 0.0135], ["N", 0.3292, 0.9963, 0.0122], ["N", 0.1703, 0.1635, 0.0128], ["N", 0.3347, 0.4993, 0.0123], ["N", 0.4999, 0.8315, 0.0141], ["N", 0.5043, 0.3316, 0.0129], ["N", 0.6673, 0.6666, 0.0119], ["N", 0.8325, 0.996, 0.0107], ["N", 0.6696, 0.1698, 0.0124], ["N", 0.8393, 0.5013, 0.0116], ["N", 0.9997, 0.8317, 0.0137], ["N", 0.0021, 0.3323, 0.0136], ["Ga", 0.1648, 0.6659, 0.0513], ["Ga", 0.3315, 0.9993, 0.0507], ["Ga", 0.1674, 0.1656, 0.0509], ["Ga", 0.3321, 0.4996, 0.052], ["Ga", 0.5005, 0.8335, 0.0519], ["Ga", 0.5007, 0.3305, 0.0513], ["Ga", 0.6689, 0.6685, 0.0514], ["Ga", 0.8338, 0.0, 0.0504], ["Ga", 0.668, 0.1684, 0.0508], ["Ga", 0.8345, 0.4999, 0.0501], ["Ga", 0.0004, 0.8333, 0.0512], ["Ga", 0.9999, 0.334, 0.0512], ["N", 0.0, 0.5, 0.0635], ["N", 0.1667, 0.8333, 0.0635], ["N", 0.0, 0.0, 0.0635], ["N", 0.1667, 0.3333, 0.0635], ["N", 0.3333, 0.6667, 0.0635], ["N", 0.3333, 0.1667, 0.0635], ["N", 0.5, 0.5, 0.0635], ["N", 0.6667, 0.8333, 0.0635], ["N", 0.5, 0.0, 0.0635], ["N", 0.6667, 0.3333, 0.0635], ["N", 0.8333, 0.6667, 0.0635], ["N", 0.8333, 0.1667, 0.0635], ["Ga", 0.0, 0.5, 0.1018], ["Ga", 0.1667, 0.8333, 0.1018], ["Ga", 0.0, 0.0, 0.1018], ["Ga", 0.1667, 0.3333, 0.1018], ["Ga", 0.3333, 0.6667, 0.1018], ["Ga", 0.3333, 0.1667, 0.1018], ["Ga", 0.5, 0.5, 0.1018], ["Ga", 0.6667, 0.8333, 0.1018], ["Ga", 0.5, 0.0, 0.1018], ["Ga", 0.6667, 0.3333, 0.1018], ["Ga", 0.8333, 0.6667, 0.1018], ["Ga", 0.8333, 0.1667, 0.1018], ["N", 0.1667, 0.6667, 0.1144], ["N", 0.3333, 1.0, 0.1144], ["N", 0.1667, 0.1667, 0.1144], ["N", 0.3333, 0.5, 0.1144], ["N", 0.5, 0.8333, 0.1144], ["N", 0.5, 0.3333, 0.1144], ["N", 0.6667, 0.6667, 0.1144], ["N", 0.8333, 1.0, 0.1144], ["N", 0.6667, 0.1667, 0.1144], ["N", 0.8333, 0.5, 0.1144], ["N", 0.0, 0.8333, 0.1144], ["N", 1.0, 0.3333, 0.1144], ["Ga", 0.1667, 0.6667, 0.1527], ["Ga", 0.3333, 1.0, 0.1527], ["Ga", 0.1667, 0.1667, 0.1527], ["Ga", 0.3333, 0.5, 0.1527], ["Ga", 0.5, 0.8333, 0.1527], ["Ga", 0.5, 0.3333, 0.1527], ["Ga", 0.6667, 0.6667, 0.1527], ["Ga", 0.8333, 1.0, 0.1527], ["Ga", 0.6667, 0.1667, 0.1527], ["Ga", 0.8333, 0.5, 0.1527], ["Ga", 0.0, 0.8333, 0.1527], ["Ga", 1.0, 0.3333, 0.1527], ["N", 0.0, 0.5, 0.1653], ["N", 0.1667, 0.8333, 0.1653], ["N", 0.0, 0.0, 0.1653], ["N", 0.1667, 0.3333, 0.1653], ["N", 0.3333, 0.6667, 0.1653], ["N", 0.3333, 0.1667, 0.1653], ["N", 0.5, 0.5, 0.1653], ["N", 0.6667, 0.8333, 0.1653], ["N", 0.5, 0.0, 0.1653], ["N", 0.6667, 0.3333, 0.1653], ["N", 0.8333, 0.6667, 0.1653], ["N", 0.8333, 0.1667, 0.1653], ["Ga", 0.0, 0.5, 0.2036], ["Ga", 0.1667, 0.8333, 0.2036], ["Ga", 0.0, 0.0, 0.2036], ["Ga", 0.1667, 0.3333, 0.2036], ["Ga", 0.3333, 0.6667, 0.2036], ["Ga", 0.3333, 0.1667, 0.2036], ["Ga", 0.5, 0.5, 0.2036], ["Ga", 0.6667, 0.8333, 0.2036], ["Ga", 0.5, 0.0, 0.2036], ["Ga", 0.6667, 0.3333, 0.2036], ["Ga", 0.8333, 0.6667, 0.2036], ["Ga", 0.8333, 0.1667, 0.2036], ["N", 0.1667, 0.6667, 0.2162], ["N", 0.3333, 1.0, 0.2162], ["N", 0.1667, 0.1667, 0.2162], ["N", 0.3333, 0.5, 0.2162], ["N", 0.5, 0.8333, 0.2162], ["N", 0.5, 0.3333, 0.2162], ["N", 0.6667, 0.6667, 0.2162], ["N", 0.8333, 1.0, 0.2162], ["N", 0.6667, 0.1667, 0.2162], ["N", 0.8333, 0.5, 0.2162], ["N", 0.0, 0.8333, 0.2162], ["N", 1.0, 0.3333, 0.2162], ["H", 0.3333, 1.0, 0.2362], ["H", 0.1667, 0.1667, 0.2362], ["H", 0.3333, 0.5, 0.2362], ["H", 0.5, 0.8333, 0.2362], ["H", 0.6667, 0.6667, 0.2362], ["H", 0.6667, 0.1667, 0.2362], ["H", 0.8333, 0.5, 0.2362], ["H", 0.0, 0.8333, 0.2362], ["H", 1.0, 0.3333, 0.2362], ["N", 0.1687, 0.8323, 0.5866], ["Si", 0.8433, 0.8909, 0.6035], ["N", 0.1888, 0.6789, 0.9181], ["O", 0.6162, 0.6284, 0.8418], ["O", 0.131, 0.3039, 0.7071], ["O", 0.8211, 0.517, 0.8773], ["N", 0.3644, 0.938, 0.7808], ["O", 0.6034, 0.2795, 0.5831], ["Si", 0.7507, 0.2686, 0.7222], ["O", 0.6464, 0.6637, 0.6676], ["N", 0.6085, 0.2407, 0.6375], ["O", 0.2935, 0.9692, 0.9217], ["O", 0.6751, 0.7792, 0.7401], ["Ba", 0.2134, 0.1568, 0.9281], ["Si", 0.7106, 0.6529, 0.8152], ["Si", 0.3114, 0.8459, 0.9095], ["O", 0.7476, 0.3504, 0.7488], ["Si", 0.3028, 0.3891, 0.6938], ["Ba", 0.1471, 0.7388, 0.7461], ["O", 0.316, 0.4981, 0.6712], ["O", 0.1324, 0.2909, 0.8724], ["Si", 0.0034, 0.2697, 0.8904], ["O", 0.1546, 0.904, 0.8147], ["O", 0.1988, 0.7024, 0.6303], ["Ba", 0.8919, 0.8332, 0.663], ["Ba", 0.3277, 0.1299, 0.7504], ["Ba", 0.7947, 0.1599, 0.667], ["O", 0.6921, 0.3595, 0.9625], ["O", 0.4826, 0.4334, 0.5883], ["N", 0.0199, 0.2517, 0.9222], ["O", 0.5376, 0.9617, 0.6812], ["Ba", 0.0741, 0.1186, 0.8237], ["Ba", 0.018, 0.7813, 0.8688], ["Si", 0.0426, 0.3891, 0.7228], ["O", 0.1029, 0.0377, 0.7175], ["Ba", 0.7946, 0.4958, 0.6102], ["O", 0.4707, 0.1571, 0.8786], ["N", 0.9828, 0.819, 0.7666], ["Si", 0.9993, 0.7893, 0.798], ["O", 0.9947, 0.3517, 0.6293], ["Ba", 0.8169, 0.9752, 0.929], ["N", 0.0474, 0.5782, 0.8479], ["Si", 0.568, 0.0425, 0.7104], ["O", 0.5067, 0.9826, 0.9675], ["Ba", 0.5704, 0.8319, 0.8284], ["O", 0.6255, 0.9422, 0.774], ["O", 0.9901, 0.0889, 0.6753], ["Si", 0.9053, 0.448, 0.8628], ["Ba", 0.8462, 0.3201, 0.7918], ["O", 0.9757, 0.4041, 0.8878], ["Si", 0.1166, 0.6046, 0.818], ["O", 0.6981, 0.5048, 0.8048], ["Ba", 0.7367, 0.5829, 0.7556], ["Si", 0.4663, 0.904, 0.7616], ["O", 0.1348, 0.3396, 0.587], ["Ba", 0.5885, 0.4045, 0.679], ["O", 0.1551, 0.977, 0.6309], ["O", 0.8415, 0.7015, 0.9642], ["O", 0.6087, 0.0305, 0.8622], ["N", 0.5876, 0.2088, 0.7057], ["Ba", 0.9141, 0.0277, 0.7501], ["Si", 0.4797, 0.8383, 0.9545], ["O", 0.8378, 0.9829, 0.6281], ["O", 0.1972, 0.2007, 0.7828], ["Si", 0.0253, 0.318, 0.9521], ["Ba", 0.3698, 0.0495, 0.6625], ["O", 0.4694, 0.8603, 0.9233], ["Ba", 0.622, 0.0653, 0.6034], ["O", 0.8108, 0.0799, 0.828], ["O", 0.2772, 0.7473, 0.8201], ["N", 0.0414, 0.5316, 0.5877], ["O", 0.1251, 0.4754, 0.8057], ["Si", 0.1604, 0.9728, 0.5993], ["Ba", 0.4992, 0.7232, 0.7028], ["N", 0.2815, 0.2357, 0.6813], ["O", 0.8732, 0.1936, 0.9647], ["Si", 0.3045, 0.9058, 0.8114], ["O", 0.4149, 0.4549, 0.7172], ["Ba", 0.252, 0.5762, 0.8759], ["N", 0.3114, 0.1373, 0.5886], ["N", 0.3386, 0.8594, 0.8769], ["N", 0.5192, 0.2975, 0.6305], ["O", 0.3325, 0.7049, 0.5867], ["Si", 0.5993, 0.7785, 0.7671], ["Ba", 0.1385, 0.2068, 0.6305], ["Si", 0.771, 0.1444, 0.853], ["O", 0.6079, 0.8132, 0.9631], ["O", 0.9685, 0.8285, 0.9212], ["N", 0.7365, 0.1028, 0.7216], ["O", 0.7032, 0.8636, 0.5859], ["Ba", 0.5838, 0.375, 0.8486], ["O", 0.1765, 0.5462, 0.7212], ["Ba", 0.2719, 0.4468, 0.7699], ["O", 0.3263, 0.7039, 0.9653], ["Si", 0.1199, 0.1452, 0.695], ["Si", 0.1624, 0.6564, 0.9504], ["N", 0.0079, 0.9765, 0.5882], ["Si", 0.0106, 0.3681, 0.5977], ["Si", 0.9956, 0.8214, 0.9523], ["O", 0.4289, 0.7304, 0.7617], ["O", 0.3682, 0.1911, 0.9634], ["N", 0.6269, 0.6968, 0.791], ["Ba", 0.1126, 0.5418, 0.6675], ["O", 0.8039, 0.7344, 0.6139], ["N", 0.4349, 0.9335, 0.7307], ["Si", 0.187, 0.6953, 0.5989], ["O", 0.4128, 0.0195, 0.8326], ["O", 0.86, 0.2448, 0.5843], ["Ba", 0.5373, 0.162, 0.9325], ["O", 0.0327, 0.6493, 0.7963], ["Si", 0.4679, 0.2807, 0.5978], ["Ba", 0.5195, 0.6329, 0.6255], ["O", 0.0222, 0.9738, 0.964], ["N", 0.7942, 0.3029, 0.8462], ["O", 0.0131, 0.3201, 0.7515], ["N", 0.8835, 0.7762, 0.8212], ["N", 0.046, 0.4854, 0.9605], ["O", 0.1575, 0.3142, 0.966], ["N", 0.1109, 0.7689, 0.964], ["Ba", 0.8506, 0.5174, 0.9288], ["O", 0.8558, 0.1328, 0.8796], ["Si", 0.4505, 0.018, 0.8646], ["N", 0.9074, 0.3778, 0.7049]]}, "structure_after_r2scan": {"lattice_angstrom": [[9.567, 5.524, 0.0], [-9.567, 5.524, 0.0], [0.0, 0.0, 51.019]], "sites_fractional": [["Ga", 0.0096, 0.51, 0.5499], ["Ga", 0.1693, 0.835, 0.5494], ["Ga", 0.0023, 0.0012, 0.5516], ["Ga", 0.1656, 0.3346, 0.5506], ["Ga", 0.3372, 0.6712, 0.5497], ["Ga", 0.3278, 0.1593, 0.5504], ["Ga", 0.4956, 0.4894, 0.551], ["Ga", 0.672, 0.8398, 0.55], ["Ga", 0.4976, 0.9968, 0.5532], ["Ga", 0.6576, 0.323, 0.5484], ["Ga", 0.835, 0.6686, 0.5465], ["Ga", 0.8402, 0.1801, 0.5481], ["N", 0.1715, 0.6715, 0.5361], ["N", 0.3328, 0.9999, 0.5365], ["N", 0.1654, 0.1684, 0.538], ["N", 0.3352, 0.5002, 0.539], ["N", 0.505, 0.831, 0.5371], ["N", 0.4946, 0.3281, 0.5366], ["N", 0.6636, 0.6636, 0.5391], ["N", 0.8393, 0.0081, 0.5381], ["N", 0.6698, 0.1674, 0.5363], ["N", 0.8316, 0.497, 0.5389], ["N", 0.9999, 0.8339, 0.5367], ["N", 0.0071, 0.3431, 0.5362], ["Ga", 0.1677, 0.6678, 0.4986], ["Ga", 0.3341, 0.0003, 0.499], ["Ga", 0.1666, 0.1669, 0.4996], ["Ga", 0.3335, 0.5001, 0.4998], ["Ga", 0.5006, 0.8339, 0.4993], ["Ga", 0.4982, 0.3321, 0.4988], ["Ga", 0.6647, 0.666, 0.4993], ["Ga", 0.8349, 0.0015, 0.4994], ["Ga", 0.666, 0.1652, 0.4987], ["Ga", 0.8334, 0.4985, 0.4991], ["Ga", 0.0015, 0.8347, 0.4986], ["Ga", 0.0015, 0.3349, 0.4986], ["N", 0.0, 0.5, 0.4865], ["N", 0.1667, 0.8333, 0.4865], ["N", 0.0, 0.0, 0.4865], ["N", 0.1667, 0.3333, 0.4865], ["N", 0.3333, 0.6667, 0.4865], ["N", 0.3333, 0.1667, 0.4865], ["N", 0.5, 0.5, 0.4865], ["N", 0.6667, 0.8333, 0.4865], ["N", 0.5, 0.0, 0.4865], ["N", 0.6667, 0.3333, 0.4865], ["N", 0.8333, 0.6667, 0.4865], ["N", 0.8333, 0.1667, 0.4865], ["Ga", 0.0, 0.5, 0.4481], ["Ga", 0.1667, 0.8333, 0.4481], ["Ga", 0.0, 0.0, 0.4481], ["Ga", 0.1667, 0.3333, 0.4481], ["Ga", 0.3333, 0.6667, 0.4481], ["Ga", 0.3333, 0.1667, 0.4481], ["Ga", 0.5, 0.5, 0.4481], ["Ga", 0.6667, 0.8333, 0.4481], ["Ga", 0.5, 0.0, 0.4481], ["Ga", 0.6667, 0.3333, 0.4481], ["Ga", 0.8333, 0.6667, 0.4481], ["Ga", 0.8333, 0.1667, 0.4481], ["N", 0.1667, 0.6667, 0.4356], ["N", 0.3333, 1.0, 0.4356], ["N", 0.1667, 0.1667, 0.4356], ["N", 0.3333, 0.5, 0.4356], ["N", 0.5, 0.8333, 0.4356], ["N", 0.5, 0.3333, 0.4356], ["N", 0.6667, 0.6667, 0.4356], ["N", 0.8333, 1.0, 0.4356], ["N", 0.6667, 0.1667, 0.4356], ["N", 0.8333, 0.5, 0.4356], ["N", 0.0, 0.8333, 0.4356], ["N", 1.0, 0.3333, 0.4356], ["Ga", 0.1667, 0.6667, 0.3972], ["Ga", 0.3333, 1.0, 0.3972], ["Ga", 0.1667, 0.1667, 0.3972], ["Ga", 0.3333, 0.5, 0.3972], ["Ga", 0.5, 0.8333, 0.3972], ["Ga", 0.5, 0.3333, 0.3972], ["Ga", 0.6667, 0.6667, 0.3972], ["Ga", 0.8333, 1.0, 0.3972], ["Ga", 0.6667, 0.1667, 0.3972], ["Ga", 0.8333, 0.5, 0.3972], ["Ga", 0.0, 0.8333, 0.3972], ["Ga", 1.0, 0.3333, 0.3972], ["N", 0.0, 0.5, 0.3847], ["N", 0.1667, 0.8333, 0.3847], ["N", 0.0, 0.0, 0.3847], ["N", 0.1667, 0.3333, 0.3847], ["N", 0.3333, 0.6667, 0.3847], ["N", 0.3333, 0.1667, 0.3847], ["N", 0.5, 0.5, 0.3847], ["N", 0.6667, 0.8333, 0.3847], ["N", 0.5, 0.0, 0.3847], ["N", 0.6667, 0.3333, 0.3847], ["N", 0.8333, 0.6667, 0.3847], ["N", 0.8333, 0.1667, 0.3847], ["Ga", 0.0, 0.5, 0.3463], ["Ga", 0.1667, 0.8333, 0.3463], ["Ga", 0.0, 0.0, 0.3463], ["Ga", 0.1667, 0.3333, 0.3463], ["Ga", 0.3333, 0.6667, 0.3463], ["Ga", 0.3333, 0.1667, 0.3463], ["Ga", 0.5, 0.5, 0.3463], ["Ga", 0.6667, 0.8333, 0.3463], ["Ga", 0.5, 0.0, 0.3463], ["Ga", 0.6667, 0.3333, 0.3463], ["Ga", 0.8333, 0.6667, 0.3463], ["Ga", 0.8333, 0.1667, 0.3463], ["N", 0.1667, 0.6667, 0.3338], ["N", 0.3333, 1.0, 0.3338], ["N", 0.1667, 0.1667, 0.3338], ["N", 0.3333, 0.5, 0.3338], ["N", 0.5, 0.8333, 0.3338], ["N", 0.5, 0.3333, 0.3338], ["N", 0.6667, 0.6667, 0.3338], ["N", 0.8333, 1.0, 0.3338], ["N", 0.6667, 0.1667, 0.3338], ["N", 0.8333, 0.5, 0.3338], ["N", 0.0, 0.8333, 0.3338], ["N", 1.0, 0.3333, 0.3338], ["H", 0.3333, 1.0, 0.3138], ["H", 0.1667, 0.1667, 0.3138], ["H", 0.3333, 0.5, 0.3138], ["H", 0.5, 0.8333, 0.3138], ["H", 0.6667, 0.6667, 0.3138], ["H", 0.6667, 0.1667, 0.3138], ["H", 0.8333, 0.5, 0.3138], ["H", 0.0, 0.8333, 0.3138], ["H", 1.0, 0.3333, 0.3138], ["Ga", 0.0013, 0.4942, 0.9983], ["Ga", 0.1594, 0.8249, 0.9998], ["Ga", 0.0042, 0.9984, 0.0006], ["Ga", 0.1649, 0.3274, 0.0009], ["Ga", 0.3301, 0.6671, 0.0033], ["Ga", 0.3363, 0.1673, 0.9971], ["Ga", 0.5, 0.4953, 0.0057], ["Ga", 0.6592, 0.8288, 0.9996], ["Ga", 0.4994, 0.0014, 0.0027], ["Ga", 0.6704, 0.3367, 0.9971], ["Ga", 0.8351, 0.6672, 0.9999], ["Ga", 0.8344, 0.1682, 0.0003], ["N", 0.163, 0.6614, 0.0136], ["N", 0.3281, 0.9963, 0.0117], ["N", 0.1698, 0.1645, 0.0126], ["N", 0.3332, 0.4991, 0.012], ["N", 0.4985, 0.8316, 0.0141], ["N", 0.5029, 0.3312, 0.0128], ["N", 0.6657, 0.6661, 0.0121], ["N", 0.8309, 0.9954, 0.0107], ["N", 0.6682, 0.1692, 0.0124], ["N", 0.8377, 0.5016, 0.0115], ["N", 0.9985, 0.8319, 0.0138], ["N", 0.0008, 0.3315, 0.0136], ["Ga", 0.1645, 0.6658, 0.0513], ["Ga", 0.3314, 0.9995, 0.0503], ["Ga", 0.1676, 0.1659, 0.0507], ["Ga", 0.3319, 0.4994, 0.0516], ["Ga", 0.5004, 0.8337, 0.0518], ["Ga", 0.5006, 0.3307, 0.0511], ["Ga", 0.6684, 0.6681, 0.0513], ["Ga", 0.8335, 0.9998, 0.0502], ["Ga", 0.6677, 0.1683, 0.0507], ["Ga", 0.8343, 0.4999, 0.05], ["Ga", 0.0002, 0.8333, 0.0513], ["Ga", 0.9999, 0.3339, 0.0511], ["N", 0.0, 0.5, 0.0635], ["N", 0.1667, 0.8333, 0.0635], ["N", 0.0, 0.0, 0.0635], ["N", 0.1667, 0.3333, 0.0635], ["N", 0.3333, 0.6667, 0.0635], ["N", 0.3333, 0.1667, 0.0635], ["N", 0.5, 0.5, 0.0635], ["N", 0.6667, 0.8333, 0.0635], ["N", 0.5, 0.0, 0.0635], ["N", 0.6667, 0.3333, 0.0635], ["N", 0.8333, 0.6667, 0.0635], ["N", 0.8333, 0.1667, 0.0635], ["Ga", 0.0, 0.5, 0.1018], ["Ga", 0.1667, 0.8333, 0.1018], ["Ga", 0.0, 0.0, 0.1018], ["Ga", 0.1667, 0.3333, 0.1018], ["Ga", 0.3333, 0.6667, 0.1018], ["Ga", 0.3333, 0.1667, 0.1018], ["Ga", 0.5, 0.5, 0.1018], ["Ga", 0.6667, 0.8333, 0.1018], ["Ga", 0.5, 0.0, 0.1018], ["Ga", 0.6667, 0.3333, 0.1018], ["Ga", 0.8333, 0.6667, 0.1018], ["Ga", 0.8333, 0.1667, 0.1018], ["N", 0.1667, 0.6667, 0.1144], ["N", 0.3333, 1.0, 0.1144], ["N", 0.1667, 0.1667, 0.1144], ["N", 0.3333, 0.5, 0.1144], ["N", 0.5, 0.8333, 0.1144], ["N", 0.5, 0.3333, 0.1144], ["N", 0.6667, 0.6667, 0.1144], ["N", 0.8333, 1.0, 0.1144], ["N", 0.6667, 0.1667, 0.1144], ["N", 0.8333, 0.5, 0.1144], ["N", 0.0, 0.8333, 0.1144], ["N", 1.0, 0.3333, 0.1144], ["Ga", 0.1667, 0.6667, 0.1527], ["Ga", 0.3333, 1.0, 0.1527], ["Ga", 0.1667, 0.1667, 0.1527], ["Ga", 0.3333, 0.5, 0.1527], ["Ga", 0.5, 0.8333, 0.1527], ["Ga", 0.5, 0.3333, 0.1527], ["Ga", 0.6667, 0.6667, 0.1527], ["Ga", 0.8333, 1.0, 0.1527], ["Ga", 0.6667, 0.1667, 0.1527], ["Ga", 0.8333, 0.5, 0.1527], ["Ga", 0.0, 0.8333, 0.1527], ["Ga", 1.0, 0.3333, 0.1527], ["N", 0.0, 0.5, 0.1653], ["N", 0.1667, 0.8333, 0.1653], ["N", 0.0, 0.0, 0.1653], ["N", 0.1667, 0.3333, 0.1653], ["N", 0.3333, 0.6667, 0.1653], ["N", 0.3333, 0.1667, 0.1653], ["N", 0.5, 0.5, 0.1653], ["N", 0.6667, 0.8333, 0.1653], ["N", 0.5, 0.0, 0.1653], ["N", 0.6667, 0.3333, 0.1653], ["N", 0.8333, 0.6667, 0.1653], ["N", 0.8333, 0.1667, 0.1653], ["Ga", 0.0, 0.5, 0.2036], ["Ga", 0.1667, 0.8333, 0.2036], ["Ga", 0.0, 0.0, 0.2036], ["Ga", 0.1667, 0.3333, 0.2036], ["Ga", 0.3333, 0.6667, 0.2036], ["Ga", 0.3333, 0.1667, 0.2036], ["Ga", 0.5, 0.5, 0.2036], ["Ga", 0.6667, 0.8333, 0.2036], ["Ga", 0.5, 0.0, 0.2036], ["Ga", 0.6667, 0.3333, 0.2036], ["Ga", 0.8333, 0.6667, 0.2036], ["Ga", 0.8333, 0.1667, 0.2036], ["N", 0.1667, 0.6667, 0.2162], ["N", 0.3333, 1.0, 0.2162], ["N", 0.1667, 0.1667, 0.2162], ["N", 0.3333, 0.5, 0.2162], ["N", 0.5, 0.8333, 0.2162], ["N", 0.5, 0.3333, 0.2162], ["N", 0.6667, 0.6667, 0.2162], ["N", 0.8333, 1.0, 0.2162], ["N", 0.6667, 0.1667, 0.2162], ["N", 0.8333, 0.5, 0.2162], ["N", 0.0, 0.8333, 0.2162], ["N", 1.0, 0.3333, 0.2162], ["H", 0.3333, 1.0, 0.2362], ["H", 0.1667, 0.1667, 0.2362], ["H", 0.3333, 0.5, 0.2362], ["H", 0.5, 0.8333, 0.2362], ["H", 0.6667, 0.6667, 0.2362], ["H", 0.6667, 0.1667, 0.2362], ["H", 0.8333, 0.5, 0.2362], ["H", 0.0, 0.8333, 0.2362], ["H", 1.0, 0.3333, 0.2362], ["N", 0.1732, 0.8341, 0.5867], ["Si", 0.8487, 0.892, 0.604], ["N", 0.1827, 0.6741, 0.9189], ["O", 0.5711, 0.6271, 0.8436], ["O", 0.1241, 0.3211, 0.7102], ["O", 0.7936, 0.5189, 0.8794], ["N", 0.3238, 0.9483, 0.7837], ["O", 0.6095, 0.2898, 0.584], ["Si", 0.7663, 0.3179, 0.7243], ["O", 0.6348, 0.6923, 0.6693], ["N", 0.6189, 0.2763, 0.6408], ["O", 0.2944, 0.9634, 0.9262], ["O", 0.6383, 0.7982, 0.7433], ["Ba", 0.2119, 0.1497, 0.9265], ["Si", 0.6579, 0.6506, 0.8158], ["Si", 0.3023, 0.8421, 0.9107], ["O", 0.7852, 0.422, 0.7491], ["Si", 0.2984, 0.3948, 0.6975], ["Ba", 0.0963, 0.6853, 0.7525], ["O", 0.3167, 0.4906, 0.6719], ["O", 0.0909, 0.2874, 0.8697], ["Si", 0.9741, 0.2688, 0.8907], ["O", 0.1067, 0.9007, 0.8169], ["O", 0.2219, 0.7118, 0.6293], ["Ba", 0.8802, 0.8597, 0.6659], ["Ba", 0.2521, 0.0944, 0.7509], ["Ba", 0.7862, 0.2019, 0.6696], ["O", 0.6892, 0.3579, 0.9624], ["O", 0.4817, 0.438, 0.5874], ["N", 0.0128, 0.2513, 0.9215], ["O", 0.5524, 0.9996, 0.688], ["Ba", 0.0274, 0.1086, 0.8258], ["Ba", 0.9805, 0.7828, 0.8672], ["Si", 0.0569, 0.4262, 0.7212], ["O", 0.0397, 0.0315, 0.7162], ["Ba", 0.7989, 0.5019, 0.6117], ["O", 0.4193, 0.1588, 0.882], ["N", 0.9559, 0.8142, 0.7668], ["Si", 0.9555, 0.7833, 0.7987], ["O", 0.989, 0.3513, 0.6284], ["Ba", 0.8109, 0.9758, 0.9299], ["N", 0.0254, 0.5862, 0.8516], ["Si", 0.5759, 0.0871, 0.7166], ["O", 0.5104, 0.9831, 0.967], ["Ba", 0.5303, 0.8383, 0.8318], ["O", 0.5834, 0.9506, 0.7789], ["O", 0.9848, 0.1298, 0.6733], ["Si", 0.8812, 0.4528, 0.865], ["Ba", 0.8308, 0.3172, 0.7893], ["O", 0.9465, 0.4042, 0.8904], ["Si", 0.085, 0.6101, 0.8209], ["O", 0.6377, 0.5006, 0.805], ["Ba", 0.6873, 0.5866, 0.7554], ["Si", 0.4316, 0.9236, 0.7644], ["O", 0.1342, 0.3396, 0.5868], ["Ba", 0.5813, 0.4336, 0.6786], ["O", 0.165, 0.9847, 0.6316], ["O", 0.8361, 0.7066, 0.9645], ["O", 0.5741, 0.0564, 0.8626], ["N", 0.6075, 0.2548, 0.7076], ["Ba", 0.8834, 0.0301, 0.7535], ["Si", 0.4761, 0.8358, 0.9542], ["O", 0.8454, 0.9951, 0.6266], ["O", 0.1277, 0.1919, 0.7831], ["Si", 0.0209, 0.3163, 0.9517], ["Ba", 0.3812, 0.0789, 0.6655], ["O", 0.4649, 0.8528, 0.923], ["Ba", 0.6517, 0.0749, 0.6091], ["O", 0.7716, 0.0753, 0.8306], ["O", 0.241, 0.7575, 0.8222], ["N", 0.0442, 0.5354, 0.5876], ["O", 0.1041, 0.4881, 0.8082], ["Si", 0.1682, 0.9767, 0.5998], ["Ba", 0.4742, 0.7403, 0.7035], ["N", 0.2669, 0.2326, 0.6879], ["O", 0.87, 0.1908, 0.9647], ["Si", 0.2616, 0.9127, 0.8137], ["O", 0.4091, 0.4705, 0.7207], ["Ba", 0.2287, 0.5722, 0.875], ["N", 0.3146, 0.1424, 0.5886], ["N", 0.3201, 0.8621, 0.8782], ["N", 0.5173, 0.3138, 0.6309], ["O", 0.3318, 0.6938, 0.5856], ["Si", 0.5545, 0.7898, 0.7696], ["Ba", 0.1391, 0.2109, 0.6306], ["Si", 0.7399, 0.1526, 0.8542], ["O", 0.6017, 0.8071, 0.9632], ["O", 0.9662, 0.8343, 0.9215], ["N", 0.7401, 0.1503, 0.7311], ["O", 0.7079, 0.8569, 0.5858], ["Ba", 0.5613, 0.3793, 0.8496], ["O", 0.1903, 0.5799, 0.7146], ["Ba", 0.2652, 0.4522, 0.7758], ["O", 0.3227, 0.7051, 0.9657], ["Si", 0.0953, 0.1591, 0.6961], ["Si", 0.1565, 0.6536, 0.9509], ["N", 0.0116, 0.9735, 0.5883], ["Si", 0.0109, 0.3711, 0.597], ["Si", 0.9918, 0.823, 0.9526], ["O", 0.3869, 0.7475, 0.7624], ["O", 0.3685, 0.1984, 0.9628], ["N", 0.5683, 0.6955, 0.7931], ["Ba", 0.1179, 0.5449, 0.6643], ["O", 0.8073, 0.7414, 0.6177], ["N", 0.4303, 0.9839, 0.7347], ["Si", 0.195, 0.6983, 0.5982], ["O", 0.3601, 0.0287, 0.8359], ["O", 0.8621, 0.25, 0.5833], ["Ba", 0.5392, 0.1623, 0.9313], ["O", 0.9862, 0.6424, 0.801], ["Si", 0.4711, 0.2872, 0.5981], ["Ba", 0.5189, 0.6383, 0.6245], ["O", 0.0233, 0.9763, 0.9644], ["N", 0.7769, 0.3143, 0.8465], ["O", 0.0379, 0.3996, 0.7524], ["N", 0.8334, 0.7712, 0.8206], ["N", 0.0423, 0.4829, 0.961], ["O", 0.1531, 0.3116, 0.9654], ["N", 0.1011, 0.7633, 0.9644], ["Ba", 0.8481, 0.5221, 0.9291], ["O", 0.8181, 0.1352, 0.8819], ["Si", 0.4111, 0.0262, 0.8668], ["N", 0.9161, 0.4078, 0.7045]]}, "definitions": "The barrier for holes is the channel's valence edge less the insulator's, and that for electrons is the insulator's conduction edge less the channel's. By our own rule, the glass's valence edge passes over one filled level for every 20 anions, which in oxides usually puts it 0.2 to 0.7 eV under the highest, and with nitrogen can put it further. Its conduction edge passes over up to as many empty levels that are spread over fewer than ten atoms.", "run_times": ["r²SCAN and HSE06 on the channel's crystal (4 atoms): 11 s on 16 vCPUs (Intel Xeon).", "melt, quench and vibrations of the glass with PET-MAD, 6 runs (106 atoms): 1,385 to 3,229 s each on 4 vCPUs (AMD EPYC).", "r²SCAN relaxation of the glass in the DFT code, 6 runs (106 atoms): 130 to 795 s each on 16 vCPUs (AMD EPYC, Intel Xeon).", "levels of the glass in the DFT code, once with HSE06 and twice with dielectric-dependent PBE0, 6 runs (106 atoms): 310 to 384 s each on 16 vCPUs (Intel Xeon).", "melt and quench of the insulator on the channel with PET-MAD, 10 runs (291 atoms): 984 to 1,784 s each on 16 vCPUs (AMD EPYC, Intel Xeon).", "r²SCAN relaxation of the stack in the DFT code, 10 runs (381 atoms): 373 to 1,045 s each on 16 vCPUs (AMD EPYC, Intel Xeon)."]}